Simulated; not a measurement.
{"what": "the Zr 3d XPS line, atom by atom", "series": ["the Zr 3d line in this stack, by the atom's bonds and depth, with typical atoms of the commonest and the most unlike bondings"], "stack": "amorphous ZrO₂ between TiN(001) electrodes", "model": "The clean cell has 286 atoms and an area of 116 Å², with sides of 10.8 and 10.8 Å. It repeats the electrode and the oxide with no vacuum, so it's a shorted capacitor with two interfaces, whose outer planes of metal are 19.0 Å apart. The electrode is 5 atomic planes of rock-salt TiN(001). It has r²SCAN's lattice. The oxide has its exact formula, with no further oxygen for the electrode. So thin a glass lies partly in layers along the electrodes. The learned potential PET-MAD melted the oxide and cooled it over 19 ps to its bulk's density, with springs that kept the electrode whole and the layers from mixing. r²SCAN took the lowest of 2 such stacks, moved oxygen between its faces and its middle to let out a frozen charge, tried 28 local disturbances on it (none of the last round lowered it by over 0.06 eV), and relaxed its atoms and period. It is one model, and a real interface has many structures. A barrier comes from a straight line through the oxide's inner potentials, extended towards the metal, though in a glass they can bend. ", "method": "XPS binding energies by ΔSCF in VASP 6.6.1, with plane waves to 420 eV and PAW potentials, in the meta-GGA r²SCAN, the meta-GGA LAK and the GGA PBEsol, each self-consistent. A binding energy is the total energy with one core electron taken from one atom, less the ground state's, with the atoms held. The valence electrons relax about the hole. The hole is spherical and has no spin, and the other core electrons are frozen, so there are no multiplets, spin–orbit splittings, satellites or widths. The structures were relaxed beforehand in our DFT code's r²SCAN. The runs have the one k-point (¼, ¼, 0), 0.2 eV of Gaussian smearing and no spin. The electron goes to the Fermi level, so the cell stays neutral. The hole's periodic images are removed by this study's own model of a Gaussian charge between grounded plates, with the oxide's calculated optical permittivity. The metal's electrons screen the hole, partly on its own atom, whose gain is counted in the bands within about 1 eV of the Fermi level. Holes are made only in the metal and within about 5.5 Å of it, since in so small a cell a further one and its images can pull the oxide's conduction band down to the Fermi level. The PAW files are N, O, Ti_sv and Zr_sv. Where mixing didn't settle, a run went on by direct minimisation, and any error from FEXCP is that first try's.", "known_errors": "Against measurements, this study's HSE06 values (r²SCAN's at metals) were off on average by 0.32 eV (28.4%) in 55 shifts of atoms at interfaces or defects (with the right sign in 50 of the 51 of 0.3 eV or more), 0.33 eV (12.1%) in 16 shifts between layers (with the right sign in 16 of the 16 of 0.3 eV or more) and 0.42 eV (42% of a typical shift of 1 eV) in 38 lines counted from another element's or from a metal's Fermi level. Our marks are 25% with nine right signs in ten for each of the first two groups, and 0.5 eV for the third. By those, the first misses. Without GeO₂'s values, whose miss led us to change Ge's PAW file, the first group was 0.29 eV (26.6%) off, and the first misses. 49 more measured values have no calculated one. A measured peak's assignment to a bonding is itself often inferred, and some were measured on another shell, as Ga's and Ge's 3d. As a test of the frozen core, HSE06's shifts between gas molecules were set against all-electron ΔSCF in PySCF: Zr 3d was, in one shift, 0.09 eV (4%) too large. The oxide's binding energies include this model's interface dipole, and are probably too high: against 18 measurements, such stacks' barriers for electrons in our DFT code's HSE06 were 0.8 eV off on average (25%) with oxidised interfaces and 1.3 eV (42%) with stoichiometric ones, mostly too low. In r²SCAN, in two stacks on Ru, a 4 × 4 mesh of k-points lowered the metal's line by 0.12 to 0.13 eV, which can be most of a metal atom's shift, and six of the oxide's by up to 0.06 eV (6% of a shift of 1 eV). In four stacks, twice the area moved eight of the oxide's lines by −0.07 to +0.12 eV. It raised most those whose hole draws part of an electron into the oxide, as happens where the barrier is low. ", "notes": ["No value is given where the hole and its periodic images pull an empty level of the oxide down to the Fermi level, and so draw electrons from the metal, which sudden photoemission need not do. That is so in r²SCAN, LAK and PBEsol for Zr252, Zr200 and Zr167.", "A hole within 3.5 Å of the metal can take much of an electron from it. Its value is then that of this well-screened state, which lies up to about 1 eV under the poorly screened one, may hold only part of the line's intensity, and doesn't count in a mean line. That is so in r²SCAN, LAK and PBEsol for Zr190, Zr251, Zr160, Zr175, Zr196 and Zr277."], "conventions": "A shift is positive where the binding energy is higher, and counts from a layer's mean line in the clean stack: Zr 3d from that of the amorphous ZrO₂. A mean line is that of the layer's regular inner atoms, with their mean initial state and the mean screening of up to three of them. In the oxide they are those 3 to 5.5 Å from the metal, which screens them more than it would a thick film, and so unevenly that this zero is uncertain by a few tenths of an eV. A shift's initial-state part is that of the core's Kohn–Sham level in the ground state, and its final-state part is the rest, which comes from how the hole is screened. Each binding energy is calculated as a difference from the same line in a gas. A shift uses no measured value. Bader charges are our DFT code's, in r²SCAN, without the hole. Atoms keep their numbers in the clean stack. A depth counts from the plane that divides two layers, which an interface's own atoms can lie on either side of.", "mean_lines": [{"line": "Zr 3d", "layer": "amorphous ZrO₂", "inner_atoms": 9, "of_which_a_hole_counts_in_the_mean": 0, "shift_eV": "the zero", "standard_deviation_of_their_initial_state_shifts_in_PBEsol_eV": 0.23}], "atoms_with_a_hole": [{"atom": "Zr251", "place": "2.1 Å into the amorphous ZrO₂ from the electrode's outer plane at interface 1", "bonds_angstrom": {"O214": 2.052, "O138": 2.077, "O145": 2.08, "O132": 2.111, "N122": 2.13, "O199": 2.144}, "bader_charge": 2.49, "Zr 3d binding energy from the Fermi level, less that of gaseous ZrF₄ from the vacuum, eV": {"r²SCAN": -9.99, "LAK": -9.9, "PBEsol": -9.89}, "its_gain_of_electrons_with_the_hole_in_r²SCAN": 0.75}, {"atom": "Zr160", "place": "2.5 Å into the amorphous ZrO₂ from the electrode's outer plane at interface 1", "bonds_angstrom": {"O233": 2.03, "O214": 2.08, "O188": 2.171, "O268": 2.185, "O247": 2.225, "N112": 2.322, "O178": 2.415}, "bader_charge": 2.63, "Zr 3d binding energy from the Fermi level, less that of gaseous ZrF₄ from the vacuum, eV": {"r²SCAN": -9.07, "LAK": -8.98, "PBEsol": -9.03}, "its_gain_of_electrons_with_the_hole_in_r²SCAN": 0.88}, {"atom": "Zr175", "place": "2.9 Å into the amorphous ZrO₂ from the electrode's outer plane at interface 1", "bonds_angstrom": {"O279": 2.06, "O255": 2.11, "O220": 2.156, "O235": 2.205, "O145": 2.263, "O177": 2.326, "O164": 2.434, "N127": 2.817}, "bader_charge": 2.7, "Zr 3d binding energy from the Fermi level, less that of gaseous ZrF₄ from the vacuum, eV": {"r²SCAN": -8.41, "LAK": -8.31, "PBEsol": -8.42}, "its_gain_of_electrons_with_the_hole_in_r²SCAN": 0.69}, {"atom": "Zr196", "place": "3.0 Å into the amorphous ZrO₂ from the electrode's outer plane at interface 1", "bonds_angstrom": {"O142": 2.004, "O235": 2.133, "O263": 2.133, "O243": 2.183, "O268": 2.234, "O188": 2.4, "O229": 2.48}, "bader_charge": 2.66, "Zr 3d binding energy from the Fermi level, less that of gaseous ZrF₄ from the vacuum, eV": {"r²SCAN": -8.71, "LAK": -8.63, "PBEsol": -8.69}, "its_gain_of_electrons_with_the_hole_in_r²SCAN": 0.77}, {"atom": "Zr190", "place": "3.4 Å into the amorphous ZrO₂ from the electrode's outer plane at interface 1", "bonds_angstrom": {"O229": 1.968, "O220": 2.022, "O178": 2.042, "O268": 2.12, "O177": 2.203}, "bader_charge": 2.62, "Zr 3d binding energy from the Fermi level, less that of gaseous ZrF₄ from the vacuum, eV": {"r²SCAN": -9.04, "LAK": -9.03, "PBEsol": -8.97}, "its_gain_of_electrons_with_the_hole_in_r²SCAN": 0.79}, {"atom": "Zr200", "place": "5.3 Å into the amorphous ZrO₂ from the electrode's outer plane at interface 1", "bonds_angstrom": {"O187": 2.008, "O246": 2.036, "O185": 2.037, "O233": 2.061, "O269": 2.172, "O165": 2.381}, "bader_charge": 2.64}, {"atom": "Zr252", "place": "5.5 Å into the amorphous ZrO₂ from the electrode's outer plane at interface 2", "bonds_angstrom": {"O197": 2.045, "O154": 2.101, "O141": 2.104, "O256": 2.122, "O253": 2.146, "O182": 2.225}, "bader_charge": 2.67}, {"atom": "Zr167", "place": "5.4 Å into the amorphous ZrO₂ from the electrode's outer plane at interface 2", "bonds_angstrom": {"O195": 2.078, "O262": 2.138, "O240": 2.166, "O213": 2.175, "O134": 2.198, "O151": 2.252, "O135": 2.275, "O286": 2.568}, "bader_charge": 2.68}, {"atom": "Zr277", "place": "2.3 Å into the amorphous ZrO₂ from the electrode's outer plane at interface 2", "bonds_angstrom": {"O218": 1.977, "O182": 2.084, "O261": 2.096, "O216": 2.192, "N8": 2.256, "O201": 2.287}, "bader_charge": 2.57, "Zr 3d binding energy from the Fermi level, less that of gaseous ZrF₄ from the vacuum, eV": {"r²SCAN": -9.45, "LAK": -9.36, "PBEsol": -9.39}, "its_gain_of_electrons_with_the_hole_in_r²SCAN": 0.76}], "PBEsol's initial-state shifts of all the Zr atoms, with no hole": [{"layer": "amorphous ZrO₂", "bonded_to": "five O and one N", "atoms": 8, "mean_eV": -0.28, "range_eV": [-0.64, 0.02]}, {"layer": "amorphous ZrO₂", "bonded_to": "six O and one N", "atoms": 5, "mean_eV": -0.01, "range_eV": [-0.63, 0.41]}, {"layer": "amorphous ZrO₂", "bonded_to": "seven O and one N", "atoms": 1, "mean_eV": 0.49}, {"layer": "amorphous ZrO₂", "bonded_to": "five O", "atoms": 1, "mean_eV": 0.07}, {"layer": "amorphous ZrO₂", "bonded_to": "six O", "atoms": 11, "mean_eV": 0.01, "range_eV": [-0.37, 0.51]}, {"layer": "amorphous ZrO₂", "bonded_to": "seven O", "atoms": 21, "mean_eV": 0.22, "range_eV": [-0.19, 0.91]}, {"layer": "amorphous ZrO₂", "bonded_to": "eight O", "atoms": 5, "mean_eV": 0.05, "range_eV": [-0.51, 0.47]}], "median minutes for one hole on 32 CPUs, with each functional starting from the last one's orbitals": {"PBEsol": 12.5, "r²SCAN": 8.7, "LAK": 8.4}, "run_times": ["single points of the ground state in VASP, in PBEsol, then r²SCAN, then LAK (286 atoms): 2,595 s on 32 vCPUs (AMD EPYC).", "single points with a core hole in VASP, in PBEsol, then r²SCAN, then LAK, 9 runs (286 atoms): 1,263 to 3,410 s each on 32 vCPUs (AMD EPYC, Intel Xeon)."]}